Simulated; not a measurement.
{"formula": "YSc6Zr", "space_group": "P-6m2", "property": "electric field gradients and quadrupole couplings", "method": {"name": "r²SCAN", "program": "dft", "known_error": "In our tests on 74 crystals, none a known magnet or with a U, 83 quadrupole couplings lay typically 10% from the measured ones, but small ones can be far off, and in four salts with nearly degenerate d orbitals Fe's Mössbauer splittings were mostly 1.6 to 3 times too large."}, "notes": ["The gradients are for atoms at rest. Vzz is the tensor's principal value of largest size. A coupling is the size of eQVzz/h, for the isotope's tabulated quadrupole moment Q (Stone, IAEA, INDC(NDS)-0833, 2021). A site's number counts its element's sites in the structure's order.", "The gradients are those of the magnetic state, whose order, uneven filling of the orbitals or slight distortion can give a site a gradient or an asymmetry that the structure's symmetry forbids. Where it makes a site's atoms differ, the largest is given. An NQR line leaves out the hyperfine field of that order, which would split it.", "The remaining notes are on the crystal's structure and ground state.", "r²SCAN can give a metal moments that are too large, or that the real one lacks, and can choose the wrong order."], "caution": "Some of these results are doubtful; see the notes after them.", "values": {"sites": {"Y": {"Vzz_1e21_V_per_m2": 1.41, "asymmetry": 0.0}, "Sc1": {"Vzz_1e21_V_per_m2": 1.12, "asymmetry": 0.67, "Vzz_axis": "at right angles to c (towards a neighbouring Y)", "isotope": "45Sc", "quadrupole_coupling_size_MHz": 5.94, "highest_NQR_line_MHz": 1.21}, "Sc2": {"Vzz_1e21_V_per_m2": 1.37, "asymmetry": 0.89, "Vzz_axis": "along c", "isotope": "45Sc", "quadrupole_coupling_size_MHz": 7.31, "highest_NQR_line_MHz": 1.43}, "Zr": {"Vzz_1e21_V_per_m2": 0.48, "asymmetry": 0.0, "isotope": "91Zr", "quadrupole_coupling_size_MHz": 2.02, "highest_NQR_line_MHz": 0.607}}}, "structure": {"cell": {"a": 6.666, "c": 5.319}, "sites": [["Y", "1a", 0, 0, 0], ["Sc", "3j", 0.4988, 0.5012, 0], ["Sc", "3k", 0.8296, 0.1704, 0.5], ["Zr", "1d", "1/3", "2/3", 0.5]], "relaxed_in": "r²SCAN", "starting_structure": "a calculated one from the Alexandria database"}, "ground_state": {"method": "r²SCAN", "program": "dft", "energy_above_hull_meV_per_atom": 41, "magnetic_order": "ferromagnetic"}, "notes_on_the_results": {"notes": ["At Y and Zr, a coarser mesh of k-points may change the gradient by up to a quarter, or by 0.04 × 10²¹ V/m² where it is small.", "Where the asymmetry is near 1, Vzz's sign and axis say little."]}, "run_times": {"this_property": ["r²SCAN single point with electric field gradients, 2 runs (8 atoms, spin-polarised): 43 s (2,352 k-points) and 49 s (1,200 k-points) on 16 vCPUs (AMD EPYC)."]}}